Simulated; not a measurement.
{"formula": "In7Ga", "space_group": "Fm-3m", "property": "plasma frequency and Fermi velocity", "method": {"name": "r²SCAN", "program": "The DFT code and BoltzTraP2 26.3.1", "known_error": "In our tests on 28 metals, its plasma frequencies missed the measured ones by 13% in the median and were mostly too high, most of all in the magnets Fe and FeSn, at 1.7 and 2.6 times the measured."}, "notes": ["BoltzTraP2 interpolated the bands from 624 irreducible k-points. The sums over the Fermi surface are at 300 K, without spin–orbit coupling. The plasma frequency is Drude's, unscreened. All electrons are taken to have one mean free path λ, which isn't calculated. Correlations that make electrons heavier are left out."], "structure": {"cell": {"a": 9.314}, "sites": [["In", "4a", 0, 0, 0], ["In", "24d", 0, 0.25, 0.25], ["Ga", "4b", 0.5, 0.5, 0.5]], "relaxed_in": "r²SCAN", "starting_structure": "a calculated one from the Alexandria database"}, "values": {"plasma_frequency_eV": 9.85, "rms_fermi_velocity_1e5_m_per_s": 14.8, "resistivity_times_mean_free_path_1e-16_ohm_m2": 7.91}, "ground_state": {"method": "r²SCAN", "program": "dft", "energy_above_hull_meV_per_atom": 50, "magnetic_order": "none"}, "notes_on_the_results": {"notes": ["On their own k-mesh, these sums have 0.43 states per eV and atom at the Fermi level."]}, "run_times": {"this_property": ["r²SCAN single point with band energies, 3 runs (8 atoms, 6×6×6 k-mesh): from 8 s (bands at 20 k-points) to 14 s (bands at 104 k-points) on 4 vCPUs (AMD EPYC), summing to 32 s.", "r²SCAN single point with band energies, 6 runs (8 atoms, 6×6×6 k-mesh): from 7 s (bands at 249 k-points) to 16 s (bands at 320 k-points) on 16 vCPUs (AMD EPYC), summing to 78 s.", "BoltzTraP2, band interpolation and Boltzmann transport, 5 runs (8 atoms): from 13 s (7 bands, 104 irreducible k-points) to 26 s (8 bands, 624 irreducible k-points) on 4 vCPUs (AMD EPYC), summing to 95 s.", "Together these used 29 vCPU-minutes."]}}